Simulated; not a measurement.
{"formula": "Ta2Fe5GaB2", "space_group": "P4/mbm", "property": "plasma frequency and Fermi velocity", "method": {"name": "r²SCAN", "program": "The DFT code and BoltzTraP2 26.3.1", "known_error": "In our tests on 28 metals, its plasma frequencies missed the measured ones by 13% in the median and were mostly too high, most of all in the magnets Fe and FeSn, at 1.7 and 2.6 times the measured."}, "notes": ["BoltzTraP2 interpolated the bands from 2816 irreducible k-points. The sums over the Fermi surface are at 300 K, without spin–orbit coupling, averaged over magnetic domains. The plasma frequency is Drude's, unscreened. All electrons are taken to have one mean free path λ, which isn't calculated. Correlations that make electrons heavier are left out.", "These are the figures of the magnetic order that is given, and can change much with that order.", "The remaining notes are on the crystal's structure and ground state.", "r²SCAN puts the magnetic metals Cr, Fe and Co too low in energy beside many of their compounds, so one that has been made can seem unstable, most of all where that element is among its competing phases.", "r²SCAN can give a metal moments that are too large, or that the real one lacks, and can choose the wrong order."], "caution": "The crystal's structure or ground state is in some doubt; see the notes after the results.", "structure": {"cell": {"a": 8.578, "c": 3.002}, "sites": [["Ta", "4g", 0.1773, 0.6773, 0], ["Fe", "2c", 0, 0.5, 0.5], ["Fe", "8j", 0.0656, 0.2201, 0.5], ["Ga", "2a", 0, 0, 0], ["B", "4g", 0.3798, 0.8798, 0]], "relaxed_in": "r²SCAN", "starting_structure": "a calculated one from the Alexandria database"}, "values": {"plasma_frequency_eV": 1.8, "rms_fermi_velocity_1e5_m_per_s": 1.78, "resistivity_times_mean_free_path_1e-16_ohm_m2": 30.4, "lowest_plasma_frequency_eV": 1.43, "highest_plasma_frequency_eV": 2.38, "resistivity_times_mean_free_path_along_best_axis_1e-16_ohm_m2": 18.7, "resistivity_times_mean_free_path_along_worst_axis_1e-16_ohm_m2": 44.2, "spin_polarisation_of_current_percent": 24}, "ground_state": {"method": "r²SCAN", "program": "dft", "energy_above_hull_meV_per_atom": 148, "magnetic_order": "ferrimagnetic"}, "notes_on_the_results": {"notes": ["The plasma frequency is 1.43 eV in the ab plane and 2.38 along c, with a root mean square of 1.80.", "The resistivity times λ is 44.2 × 10⁻¹⁶ Ω m² in the ab plane and 18.7 along c, with a harmonic mean of 30.4.", "The mean plasma frequency is 1.42 eV for the majority spin and 1.11 eV for the minority spin, which add in squares. In these sums the two spins have 0.19 and 0.24 states per eV and atom, with root-mean-square velocities of 2.11 and 1.48 × 10⁵ m/s. With one relaxation time, the current's spin polarisation is 24%, in favour of the majority spin.", "The remaining notes are on the crystal's structure and ground state.", "In its magnetic order, a distortion strains the crystal by up to 0.7% and shifts atoms by up to 0.03 Å, which is averaged out in the structure that is given."]}, "run_times": {"this_property": ["r²SCAN single point with band energies, 19 runs (20 atoms, 400 k-points, spin-polarised): from 47 s (bands at 352 k-points) to 1.8 min (bands at 320 k-points) on 16 vCPUs (AMD EPYC), summing to 23 min.", "BoltzTraP2, band interpolation and Boltzmann transport, 5 runs (20 atoms, 21 bands): from 6 s (74 irreducible k-points) to 75 s (2,816 irreducible k-points) on 4 vCPUs (AMD EPYC), summing to 1.9 min.", "Together these used 6.3 vCPU-hours."]}}